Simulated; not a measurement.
{"formula": "ZrNi4Ru", "space_group": "F-43m", "property": "orbital make-up of the electronic states", "method": {"name": "r²SCAN, with Löwdin's projections of the states", "program": "our DFT code", "known_error": "In our tests on 61 crystals, our DFT code and VASP agreed within 0.05 eV on a centre and 1 point on a share nine times in ten, but another choice of orbitals often changes a share by 10 to 60% of itself, and typically moves a centre by 0.1 eV, or by 0.3 for an early metal's d and 0.7 for a metal's p."}, "notes": ["Our DFT code projects the states on free atoms' orbitals, made orthogonal by Löwdin's method, and our own script averages over energy, so counts and shares are approximate.", "A shell's centre is the mean energy of the middle 80% of its filled states, over all its element's atoms, and its marks are the means around their 10% and 90% points. Its count includes its share of the bonds, so a formally empty shell has one too.", "Energies are from the Fermi level, and states are counted down to −12 eV, or −17 for Zr 4d. A shell may have gaps between its marks, so its centre is a mean and needn't be a level. Weight in a distant band can pull a mark far out, and the centre too.", "Densities of states are of both spins, and are converged to about 5%, except beside narrow peaks and in dips. Those at the Fermi level are averaged over about 0.1 eV, so beside a steep edge they take in its tail.", "The rest of the states lies in shells that aren't named, such as most elements' outer s, or in no orbital, as between the atoms. Most metals' empty p shells aren't projected on, so their neighbours' counts and shares take in part of that weight.", "The remaining notes are on the crystal's structure and ground state.", "r²SCAN can give a metal moments that are too large, or that the real one lacks, and can choose the wrong order."], "caution": "The crystal's structure or ground state is in some doubt; see the notes after the results.", "values": {"filled_shells": {"Zr 4d": {"electrons_per_atom": 3.1, "centre_eV": -2.7, "lower_mark_eV": -5.0, "upper_mark_eV": -0.5}, "Ni 3d": {"electrons_per_atom": 8.8, "centre_eV": -2.2, "lower_mark_eV": -4.0, "upper_mark_eV": -0.6}, "Ru 4d": {"electrons_per_atom": 7.4, "centre_eV": -2.23, "lower_mark_eV": -4.4, "upper_mark_eV": -0.4}}, "states_at_the_fermi_level_per_eV_per_atom": 1.32, "mean_states_per_eV_per_atom_in_ranges_from_the_fermi_level": {"−1.5 to 0 eV": 1.79, "−0.3 to 0 eV": 1.19, "0 to 0.3 eV": 0.96, "0 to 1.5 eV": 0.68}, "shares_at_the_fermi_level_percent": {"Ni 3d": 53, "Ru 4d": 30, "Zr 4d": 9, "the rest": 9}, "states_at_the_fermi_level_per_eV_per_atom_of_its_element": {"Zr 4d": 0.67, "Ni 3d": 1.04, "Ru 4d": 2.34}}, "structure": {"cell": {"a": 6.721}, "sites": [["Zr", "4a", 0, 0, 0], ["Ni", "16e", 0.6238, 0.6238, 0.6238], ["Ru", "4c", 0.25, 0.25, 0.25]], "relaxed_in": "r²SCAN", "starting_structure": "a calculated one from the Alexandria database"}, "ground_state": {"method": "r²SCAN", "program": "our DFT code", "energy_above_hull_meV_per_atom": 57, "magnetic_order": "ferromagnetic"}, "notes_on_the_results": {"notes": ["Within 1.5 eV of the Fermi level the density of states, per eV and atom and averaged over about 0.1 eV, is highest (2.48) at −1.05 eV. Within 1.5 eV of the Fermi level it is lowest (0.37) at +1.10 eV.", "The remaining notes are on the crystal's structure and ground state.", "The ground state leaves out spin–orbit coupling, which is strong on Ru, and can change or remove the moments, and with them the order and any gap."]}, "run_times": {"this_property": ["Our DFT code, r²SCAN single point with density of states (6 atoms, 9×9×9 k-mesh, 17×17×17 k-mesh for the density of states, spin-polarised): 80 s on 4 vCPUs (Intel Xeon).", "Our DFT code, r²SCAN single point with density of states (6 atoms, 14×14×14 k-mesh, 17×17×17 k-mesh for the density of states, spin-polarised): 44 s on 16 vCPUs (Intel Xeon).", "Together these used 17 vCPU-minutes."]}}